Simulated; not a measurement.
{"reaction": "WCl4 → WCl3 + Cl", "what": "Loss of Cl from tungsten tetrachloride as a radical, in the gas", "about": "Each species is calculated as one uncharged molecule in vacuum, in its lowest form found, whatever its form in a real solid, liquid or vapour. Molecules are chosen to fill series, and some have never been made.", "series": ["Loss of Cl from MCl4 as a radical, in the gas", "Loss of X from WX4 as a radical, in the gas", "Loss of Cl from WClₙ as a radical, in the gas"], "method": {"program": "The DFT code, in Gaussian basis sets, with all electrons and scalar relativity (X2C).", "structures": "Shapes, conformers and spins were searched with the learned potential OrbMol-v2. The lowest few of each spin were then relaxed in PBE0-D3(BJ), which also gave the harmonic vibrations. That used x2c-TZVPPall on C and H, and the energies' basis on other atoms.", "energies": "Single points on those structures, each with a search for lower electronic states, in x2c-TZVPPall (quadruple zeta from K on) with added diffuse functions, and with no counterpoise correction. Open shells are unrestricted, and so is a singlet where that lowers it. Each species has the spin that is lowest in ωB97M-V, which is the main method. ωB97M(2) is a double hybrid. Its second-order term can fail badly for a partly filled d shell, above all in the first row.", "CCSD(T)": "On restricted Hartree–Fock orbitals, in x2c-TZVPPall, plus MP2's change on going to x2c-QZVPPall with added diffuse functions. Hf to Hg instead have cc-pwCVTZ-PP and cc-pwCVQZ-PP, with core potentials. The valence is correlated, with any shells just under it, and the rest is frozen. It isn't extrapolated to a complete basis.", "thermal_terms": "An ideal gas at 1 bar, of rigid rotors with PBE0-D3(BJ)'s unscaled harmonic vibrations. The entropy of modes under about 100 cm⁻¹ is damped by Grimme's formula. Only one conformer counts, so entropies and free energies of floppy molecules are rough. All the methods share these terms, and the spin–orbit shift.", "charges_and_bond_orders": "Intrinsic charges and spin populations come from the DFT code's own form of intrinsic atomic orbitals, and bond orders are Wiberg–Mayer indices in similar orbitals.", "spin_orbit_coupling": "Its shift is that of self-consistent two-component PBE0, in a triple-zeta basis with spin–orbit core potentials on heavy atoms. A light degenerate radical has its first-order lowering instead, and a free F, Cl or Br atom has its hydride's shift plus that lowering (an atom's from the DFT code's built-in PBE atom)."}, "check_against_measurements": "On 30 measured transition metals' bond enthalpies (nearly all to F, Cl or methyl, and none of them to Zr or Hf), ωB97M-V is off by a mean of 18 kJ/mol (4.8%), and passes the marks that were set beforehand. Its changes between like molecules are 23% off, and 47 of the 49 clear ones have the right sign. The other methods' mean errors are PBE0-D3(BJ) 3.7%, r²SCAN-D4 6.2%, ωB97M(2) 5.3%, CCSD(T) 3.8% on 25. CCSD(T)'s leaves out 1 case with a free Cu atom or opposed spins, withheld by a rule made after this check showed that such values can be far off.", "check_of_the_search": "Of 139 random reactions that were searched again, with 2.5 times the effort and other random starts, 0 of 263 species and 2 of 32 saddles came out over 4 kJ/mol lower. The largest fall in a barrier was 41 kJ/mol (13%). The reaction enthalpies moved by a mean of 0.1 kJ/mol (0.04%). That leaves out 1 whose repeat hadn't ended.", "products_less_reactants": {"enthalpy_at_298_K_kJ_per_mol": {"ωB97M-V": 363.6, "PBE0-D3(BJ)": 368.5, "r²SCAN-D4": 385.8, "ωB97M(2)": 368.0, "CCSD(T)": 357.4}, "agreement": "The 5 values agree on its sign. They span 28 kJ/mol, or 8% of ωB97M-V's.", "its_parts_kJ_per_mol": {"ωB97M-V electronic energy": 368.6, "spin–orbit shift": -3.1, "PBE0-D3(BJ) zero-point energy": -3.3, "heating to 298 K": 1.4}, "PBE0-D3(BJ)_entropy_at_298_K_J_per_mol_K": 136, "ωB97M-V_Gibbs_energy_at_1_bar_kJ_per_mol": {"298 K": 323, "500 K": 294, "700 K": 265}, "D3(BJ)_dispersion's_part_of_PBE0's_value_kJ_per_mol": 8.7}, "the_broken_bond_in_PBE0-D3(BJ)": {"ligand": "Cl", "distances_Å": {"W–Cl": 2.237}, "bond_order": 1.03, "relaxed_force_constant_N_per_m": 295, "ligand's_intrinsic_charge_e": -0.28, "ligand's_Bader_charge_e": -0.5, "electronic_energy_to_part_the_unrelaxed_fragments_kJ_per_mol": 413, "their_relaxation_afterwards_kJ_per_mol": {"the rest": -40, "the ligand": 0}}, "ceilings_on_the_rate": {"method": "A rough ceiling, as no path was searched: the equilibrium constant, times the rate at which the two products would rejoin if every collision of hard spheres 5 Å across did so, and at most kT/h. A barrier to rejoining, a change of spin or the need to line up makes the real rate lower, perhaps by powers of ten. It's the forward rate alone, in the high-pressure limit, so a small molecule at a reactor's pressure can be far slower, and a surface far faster. The rates aren't checked against measurements, and an error of 10 kJ/mol changes one 8-fold at 300 °C. The methods share their entropies, whose error can be tenfold too, and isn't in the spread.", "200 °C": {"log10_of_the_rate_per_s": {"ωB97M-V": -23.1, "PBE0-D3(BJ)": -23.6, "r²SCAN-D4": -25.5, "ωB97M(2)": -23.6, "CCSD(T)": -22.4}, "spread_across_methods_in_powers_of_ten": 3.1, "in_ωB97M-V": {"set_by": "the products' parting", "ΔH_kJ_per_mol": 363, "log10_of_the_prefactor_of_exp(−ΔH/RT)_per_s": 17.0}}, "300 °C": {"log10_of_the_rate_per_s": {"ωB97M-V": -16.1, "PBE0-D3(BJ)": -16.5, "r²SCAN-D4": -18.1, "ωB97M(2)": -16.5, "CCSD(T)": -15.5}, "spread_across_methods_in_powers_of_ten": 2.6, "in_ωB97M-V": {"set_by": "the products' parting", "ΔH_kJ_per_mol": 363, "log10_of_the_prefactor_of_exp(−ΔH/RT)_per_s": 17.0}}, "400 °C": {"log10_of_the_rate_per_s": {"ωB97M-V": -11.1, "PBE0-D3(BJ)": -11.5, "r²SCAN-D4": -12.8, "ωB97M(2)": -11.5, "CCSD(T)": -10.6}, "spread_across_methods_in_powers_of_ten": 2.2, "in_ωB97M-V": {"set_by": "the products' parting", "ΔH_kJ_per_mol": 363, "log10_of_the_prefactor_of_exp(−ΔH/RT)_per_s": 17.1}}}, "species": [{"species": "WCl4", "name": "tungsten tetrachloride", "formula": "Cl4W", "spin": "triplet", "⟨S²⟩_in_ωB97M-V": 2.008, "spins_tried": ["singlet", "triplet"], "electronic_energies_of_other_low_spins_over_this_one_kJ_per_mol": {"broken-symmetry singlet (a mixture of spins, with ⟨S²⟩ = 1.00 in ωB97M-V)": {"ωB97M-V": 29.8, "PBE0-D3(BJ)": 31.6, "r²SCAN-D4": 35.5, "ωB97M(2)": 29.0}}, "starts_relaxed": {"by the learned potential": 22, "by DFT, until clearly higher": 11}, "in_PBE0-D3(BJ)": {"bonds_to_the_centre": [{"ligand": "Cl", "count": 4, "distances_Å": {"W–Cl": 2.237}, "bond_order": 1.03, "relaxed_force_constant_N_per_m": 295, "ligand's_intrinsic_charge_e": -0.28}], "angles_degrees": {"Cl–W–Cl": [109, 110]}, "centre's_charge_e": {"intrinsic": 1.14, "Bader": 1.99}, "centre's_intrinsic_spin_population": 1.68, "dipole_moment_D": 0.01, "highest_filled_level_eV": -6.56, "orbital_gap_eV": 3.63, "zero_point_energy_kJ_per_mol": 12.4, "entropy_at_298_K_J_per_mol_K": 379, "strongest_harmonic_infrared_bands_[cm⁻¹,km/mol]": [[413, 230]], "atoms_Å": "W 0.000 0.000 0.000; Cl 0.535 -2.168 0.118; Cl 0.093 0.672 -2.131; Cl 1.447 1.191 1.221; Cl -2.070 0.304 0.791"}}, {"species": "WCl3", "name": "tungsten trichloride", "formula": "Cl3W", "spin": "quartet", "⟨S²⟩_in_ωB97M-V": 3.76, "spins_tried": ["doublet", "quartet"], "electronic_energies_of_other_low_spins_over_this_one_kJ_per_mol": {"broken-symmetry doublet (a mixture of spins, with ⟨S²⟩ = 1.52 in ωB97M-V)": {"ωB97M-V": 47.3, "PBE0-D3(BJ)": 56.1, "r²SCAN-D4": 40.6, "ωB97M(2)": 50.1}}, "starts_relaxed": {"by the learned potential": 34, "by DFT, until clearly higher": 10}, "in_PBE0-D3(BJ)": {"bonds_to_the_centre": [{"ligand": "Cl", "count": 3, "distances_Å": {"W–Cl": 2.238}, "bond_order": 1.0, "relaxed_force_constant_N_per_m": 288, "ligand's_intrinsic_charge_e": -0.32}], "angles_degrees": {"Cl–W–Cl": [120]}, "centre's_charge_e": {"intrinsic": 0.95, "Bader": 1.61}, "centre's_intrinsic_spin_population": 2.9, "dipole_moment_D": 0.0, "highest_filled_level_eV": -6.62, "orbital_gap_eV": 3.74, "zero_point_energy_kJ_per_mol": 9.0, "entropy_at_298_K_J_per_mol_K": 349, "strongest_harmonic_infrared_bands_[cm⁻¹,km/mol]": [[420, 146]], "atoms_Å": "W 0.000 0.000 0.000; Cl -2.158 -0.592 0.030; Cl 1.238 -0.184 1.855; Cl 0.919 0.781 -1.885"}}, {"species": "Cl", "name": "chlorine atom", "formula": "Cl", "smiles": "[Cl]", "spin": "doublet", "⟨S²⟩_in_ωB97M-V": 0.752}], "run_times": ["search over shapes, conformers and spins, with the learned potential OrbMol-v2, 2 runs (4 to 5 atoms): 17 s each on 4 vCPUs (AMD EPYC).", "PBE0-D3(BJ) relaxations and vibrations, in the DFT code, 3 runs (1 to 5 atoms): 5 to 3,323 s each on 4 vCPUs (AMD EPYC, Intel Xeon).", "single points in four functionals, with PBE0's charges and bond orders, in the DFT code, 5 runs (1 to 5 atoms): 7 to 333 s each on 4 vCPUs (AMD EPYC, Intel Xeon).", "PBE0 single points without and with spin–orbit coupling, in the DFT code, 3 runs (2 to 5 atoms): 3 to 57 s each on 4 vCPUs (AMD EPYC).", "CCSD(T) in a triple-zeta basis, and MP2 in a quadruple-zeta one, in the DFT code (5 atoms): 206 s on 16 vCPUs (AMD EPYC).", "CCSD(T) in a triple-zeta basis, and MP2 in a quadruple-zeta one, in the DFT code (4 atoms): 207 s on 8 vCPUs (AMD EPYC).", "CCSD(T) in a triple-zeta basis, and MP2 in a quadruple-zeta one, in the DFT code (1 atoms): 4 s on 4 vCPUs (AMD EPYC).", "PBE0-D3(BJ) single points of the two unrelaxed fragments, in the DFT code (4 atoms): 15 s on 4 vCPUs (AMD EPYC)."]}